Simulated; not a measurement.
{"formula": "Pd3AuSn", "space_group": "Cmcm", "property": "electric field gradients and quadrupole couplings", "method": {"name": "r²SCAN", "program": "our DFT code", "known_error": "These runs use's own PAW data, which differ from the ground state's."}, "notes": ["The gradients are for atoms at rest. Vzz is the tensor's principal value of largest size. A coupling is the size of eQVzz/h, for the isotope's tabulated quadrupole moment Q (Stone, IAEA, INDC(NDS)-0833, 2021). A site's number counts its element's sites in the structure's order.", "Spin–orbit coupling is left out, which can move the gradients at and beside Au and Sn. In our tests it moved some heavy elements' by next to nothing, and Bi's in Bi₂Se₃ by over half."], "caution": "Some of these results are doubtful; see the notes after them.", "structure": {"cell": {"a": 4.569, "b": 12.863, "c": 5.733}, "sites": [["Pd", "4c", 0, 0.0018, 0.25], ["Pd", "8f", 0, 0.188, 0.5023], ["Au", "4c", 0, 0.382, 0.25], ["Sn", "4c", 0, 0.6218, 0.25]], "relaxed_in": "r²SCAN", "starting_structure": "a calculated one from the Alexandria database"}, "values": {"sites": {"Pd1": {"Vzz_1e21_V_per_m2": 4.66, "asymmetry": 0.76, "isotope": "105Pd", "quadrupole_coupling_size_MHz": 74.4, "highest_NQR_line_MHz": 20.5}, "Pd2": {"Vzz_1e21_V_per_m2": -1.45, "asymmetry": 0.23, "isotope": "105Pd", "quadrupole_coupling_size_MHz": 23.1, "highest_NQR_line_MHz": 6.87}, "Au": {"Vzz_1e21_V_per_m2": -14.7, "asymmetry": 0.49, "Vzz_axis": "along a", "isotope": "197Au", "quadrupole_coupling_size_MHz": 194, "highest_NQR_line_MHz": 101}, "Sn": {"Vzz_1e21_V_per_m2": -10.1, "asymmetry": 0.61}}}, "ground_state": {"method": "r²SCAN", "program": "our DFT code", "energy_above_hull_meV_per_atom": 92, "magnetic_order": "none"}, "notes_on_the_results": {"notes": ["By Löwdin's projections in our DFT code, Au's d orbitals hold 9.70 electrons, and dxy + dx²−y² − (dxz + dyz)/2 − dz² is −0.01, with z along the axis of Vzz. These counts move charge from anions to cations, so they compare only between sites with like neighbours, and to about 0.03 electron. A positive imbalance makes Vzz more positive, but uneven p orbitals, which aren't counted, often outweigh it.", "The gradient at Pd1 and Pd2 is what is left of large parts that cancel. In our repeats of gradients over 0.3 × 10²¹ V/m² that passed our other checks, our DFT code's and VASP's sizes differed by over a quarter at 3 of 36 sites of Pd.", "The gradient at Au is less sure than the known error says. Those of linear gold(I) were 11 to 38% too small, and those of square-planar gold(III) up to 1.9 mm/s off, most of all where the measured one is near zero.", "At Pd1, Pd2 and Sn, a coarser mesh of k-points may change the gradient by up to a quarter, or by 0.04 × 10²¹ V/m² where it is small."]}, "run_times": {"this_property": ["Our DFT code, r²SCAN single point with electric field gradients (10 atoms, 2,352 k-points): 1.8 min on 16 vCPUs (Intel Xeon).", "Our DFT code, r²SCAN single point with electric field gradients on a coarser k-mesh as a check (10 atoms, 1,200 k-points): 2.0 min on 4 vCPUs (Intel Xeon).", "Our DFT code, r²SCAN single point (10 atoms, 540 k-points): 26 s on 4 vCPUs (AMD EPYC).", "Together these used 39 vCPU-minutes."]}}